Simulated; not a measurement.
{"formula": "AgMg2GaTe4", "space_group": "I-42m", "property": "self-trapping of a carrier as a small polaron", "of": {"carrier": "hole"}, "method": {"name": "r²SCAN+rVV10 supercell at one k-point, searched from several distortions in PBEsol, with the carrier's self-interaction avoided by taking its energy from an orbital of the distorted, neutral cell and its forces from a run with a twentieth of it, and corrected for the cell's size", "program": "VASP 6.6.1, with our DFT code for the permittivities, and pydefect 0.10.1 for the correction", "known_error": "In 34 cases in oxides and halides, of which only three were free holes, it agreed with measurement on whether a carrier traps itself."}, "notes": ["A starting distortion around a single atom was calculated for Te and Ag, and for no other element.", "The values leave out spin–orbit coupling.", "The remaining notes are on the crystal's structure and ground state.", "r²SCAN+rVV10 puts Cu's and Ag's filled d levels too high, so such a compound's gap is typically 0.6 to 1.1 eV too narrow, and can close.", "With spin–orbit coupling a gap in r²SCAN+rVV10 is usually too narrow, so it needn't be nearer the real one than the gap without."], "values": {"trapping_energy_eV": 0.0}, "structure": {"cell": {"a": 6.403, "c": 12.398}, "sites": [["Ag", "2a", 0, 0, 0], ["Mg", "4d", 0, 0.5, 0.25], ["Ga", "2b", 0, 0, 0.5], ["Te", "8i", 0.2383, 0.2383, 0.3792]], "relaxed_in": "r²SCAN+rVV10", "starting_structure": "a calculated one from the Alexandria database"}, "ground_state": {"method": "r²SCAN+rVV10", "program": "our DFT code", "energy_above_hull_meV_per_atom": 15, "magnetic_order": "none"}, "notes_on_the_results": {"notes": ["The supercell has 48 atoms, and its images lie 11.9 Å apart. In that cell, at one mean-value k-point, away from Γ, VASP relaxed four starting distortions with PBEsol, in which none bound the hole, and then the likeliest of them with r²SCAN+rVV10. In r²SCAN+rVV10, at that k-point, the undistorted cell's highest filled orbital is 72% on Te and 22% on Ag, counting only what lies within spheres about the atoms.", "No self-trapped hole was found. Held on and around one Te (one with 1 Ag, 1 Ga and 2 Mg neighbours), it costs 0.24 eV more than a free hole at the valence-band top, and is on the verge of spreading out. So the trapping energy is given as 0. A large polaron, wider than the cell, isn't ruled out."]}, "run_times": {"this_property": ["Our DFT code, r²SCAN single point, 2 runs (8 atoms): 10 s (36 k-points) and 12 s (147 k-points) on 4 vCPUs (AMD EPYC).", "Our DFT code, r²SCAN single point with band energies, 2 runs (8 atoms, 36 k-points): 8 s (bands at 3 k-points) and 14 s (bands at 39 k-points) on 4 vCPUs (AMD EPYC).", "Our DFT code, r²SCAN DFPT Γ-point phonons, permittivity and Born charges with their ground state (8 atoms, 75 k-points, 7×7×7 k-mesh for the density and further k-points of its own for the field's response): 78 s on 16 vCPUs (AMD EPYC).", "pydefect, finite-size charge corrections, 2 runs: 3 s each on 4 vCPUs."]}}